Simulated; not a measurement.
{"formula": "Ba2SbTe5", "space_group": "I4mm", "property": "Mössbauer parameters", "of": {"nucleus": "121Sb"}, "method": {"name": "r²SCAN+rVV10", "program": "dft", "known_error": "In our tests its isomer shifts missed 16 measured ones by 0.5 mm/s on average, and its quadrupole couplings missed 83 measured ones of various elements, three of them Sb's, by 10% in the median."}, "notes": ["The parameters are for atoms at rest. Velocities are for the γ ray of 37.13 keV. The coupling is eQVzz, for the ground level's tabulated quadrupole moment Q of −543 mb (Stone, IAEA, INDC(NDS)-0833, 2021).", "The isomer shift is against InSb, from the density at the nucleus by a straight line that is fitted to the measured shifts of 16 sites. In our tests that line put InSb itself at +0.47 mm/s, and not at zero. How well it ranks similar crystals hasn't been tested.", "Spin–orbit coupling is left out, which can move the gradients at and beside Sb and Te. In our tests it moved some heavy elements' by next to nothing, and Bi's in Bi₂Se₃ by over half."], "structure": {"cell": {"a": 8.318, "c": 8.699}, "sites": [["Ba", "4b", 0, 0.5, 0], ["Sb", "2a", 0, 0, 0.1782], ["Te", "2a", 0, 0, 0.8322], ["Te", "8c", 0.2456, 0.2456, 0.2516]], "relaxed_in": "r²SCAN+rVV10", "starting_structure": "a calculated one from the Alexandria database"}, "values": {"sites": {"Sb": {"isomer_shift_mm_per_s": -3.42, "quadrupole_coupling_mm_per_s": -6.71, "Vzz_1e21_V_per_m2": 15.3, "asymmetry": 0, "Vzz_axis": "along c (towards a neighbouring Te)"}}}, "ground_state": {"method": "r²SCAN+rVV10", "program": "dft", "energy_above_hull_meV_per_atom": 110, "magnetic_order": "none"}, "notes_on_the_results": {"notes": ["By Löwdin's projections, Sb's valence shell holds 1.79 s and 2.96 p electrons, of which the p orbital along the axis of Vzz holds 0.92 electrons, and the two across it 1.02 each on average. These counts move charge from anions to cations, so they compare only between sites with like neighbours, and to about 0.03 electron. In our tests an imbalance of under 0.2 electron followed the gradient poorly. In a few test crystals an s electron was worth about −19 mm/s of shift, and a p electron +1."]}, "run_times": {"this_property": ["r²SCAN+rVV10 single point with electric field gradients, 2 runs (8 atoms): 10 s (9×9×9 k-mesh) and 26 s (11×11×11 k-mesh) on 16 vCPUs.", "r²SCAN+rVV10 single point (8 atoms, 7×7×7 k-mesh): 44 s on 4 vCPUs (AMD EPYC).", "Together these used 13 vCPU-minutes."]}}